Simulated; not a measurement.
{"formula": "LiPd6Bi", "space_group": "P4/mmm", "property": "orbital make-up of the electronic states", "method": {"name": "r²SCAN, with Löwdin's projections of the states", "program": "our DFT code", "known_error": "In our tests on 61 crystals, our DFT code and VASP agreed within 0.05 eV on a centre and 1 point on a share nine times in ten, but another choice of orbitals often changes a share by 10 to 60% of itself, and typically moves a centre by 0.1 eV, or by 0.3 for an early metal's d and 0.7 for a metal's p."}, "notes": ["Our DFT code projects the states on free atoms' orbitals, made orthogonal by Löwdin's method, and our own script averages over energy, so counts and shares are approximate.", "A shell's centre is the mean energy of the middle 80% of its filled states, over all its element's atoms, and its marks are the means around their 10% and 90% points. Its count includes its share of the bonds, so a formally empty shell has one too.", "Energies are from the Fermi level, and states are counted down to −12 eV, or −17 for Bi 6s and Bi 6p. A shell may have gaps between its marks, so its centre is a mean and needn't be a level. Weight in a distant band can pull a mark far out, and the centre too.", "Densities of states are of both spins, and are converged to about 5%, except beside narrow peaks and in dips. Those at the Fermi level are averaged over about 0.1 eV, so beside a steep edge they take in its tail.", "The rest of the states lies in shells that aren't named, such as most elements' outer s, or in no orbital, as between the atoms. Most metals' empty p shells aren't projected on, so their neighbours' counts and shares take in part of that weight.", "These states are calculated without spin–orbit coupling, which would split Bi 6p."], "structure": {"cell": {"a": 5.598, "c": 4.044}, "sites": [["Li", "1a", 0, 0, 0], ["Pd", "2f", 0, 0.5, 0], ["Pd", "4k", 0.2437, 0.2437, 0.5], ["Bi", "1c", 0.5, 0.5, 0]], "relaxed_in": "r²SCAN", "starting_structure": "a calculated one from the Alexandria database"}, "values": {"filled_shells": {"Pd 4d": {"electrons_per_atom": 9.4, "centre_eV": -2.46, "lower_mark_eV": -4.2, "upper_mark_eV": -0.8}, "Bi 6s": {"electrons_per_atom": 1.7, "centre_eV": -11.1, "lower_mark_eV": -12.4, "upper_mark_eV": -1.5}, "Bi 6p": {"electrons_per_atom": 2.9, "centre_eV": -4.72, "lower_mark_eV": -5.9, "upper_mark_eV": -1.8}}, "states_at_the_fermi_level_per_eV_per_atom": 0.61, "mean_states_per_eV_per_atom_in_ranges_from_the_fermi_level": {"−1.5 to 0 eV": 1.39, "−0.3 to 0 eV": 0.84, "0 to 0.3 eV": 0.4, "0 to 1.5 eV": 0.35}, "shares_at_the_fermi_level_percent": {"Pd 4d": 84, "Bi 6p": 4, "the rest": 13}, "states_at_the_fermi_level_per_eV_per_atom_of_its_element": {"Pd 4d": 0.68, "Bi 6s": 0.007, "Bi 6p": 0.17}}, "ground_state": {"method": "r²SCAN", "program": "our DFT code", "energy_above_hull_meV_per_atom": 22, "magnetic_order": "none"}, "notes_on_the_results": {"notes": ["Within 1.5 eV of the Fermi level the density of states, per eV and atom and averaged over about 0.1 eV, is highest (2.48) at −1.45 eV. It stays above half of that from −2.28 to −0.83 eV, which reaches beyond those 1.5 eV. Within 1.5 eV of the Fermi level it is lowest (0.24) at +0.40 eV."]}, "run_times": {"this_property": ["Our DFT code, r²SCAN single point with density of states (8 atoms, 441 k-points, 2,304-point k-mesh for the density of states): 32 s on 16 vCPUs (Intel Xeon)."]}}